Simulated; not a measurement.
{"title": "I₂ breaking the last Si–Si back bond of (*Si)SiI₃, on Si(100)-(2×1), with one H on each dimer atom (after 2 HI)", "sort": "cleavage of the last back bond", "process": "chemical etching, by neutral molecules or atoms in a vacuum, with no ions, light or solvent", "equation": "(*Si)SiI₃ + I₂(g) → *SiI + SiI₄(g)", "notation": "A star marks an atom that is bound to the rest of the solid, a dot a dangling bond, and (g) one molecule or atom in the gas.", "surface": "Si(100)-(2×1), with one H on each dimer atom. On the reacting Si atom, I took the place of H. The surface had already been through (*Si)₂(*SiH)SiI + HI(g) → (*Si)₂SiI₂ + *SiH₂. Then came (*Si)₂SiI₂ + HI(g) → (*Si)SiI₃ + *SiH. Each earlier step gave the lowest such product that a search found, whatever its barrier.", "molecules": ["I₂, iodine"], "series": [{"series": "A molecule breaks one of a surface atom's bonds (the proton's relay: none; the surface: Si(100)-(2×1), with one H on each dimer atom; the site: 1; the bond: to *Si (a back bond); the atom's end groups: I₃; the atom's bonds to the solid: 1; the earlier steps: 2 × HI)", "what_changes": "the etchant", "here": "I₂"}, {"series": "A molecule breaks one of a surface atom's bonds (the etchant: I₂; the proton's relay: none; the atom's end groups: I₃; the atom's bonds to the solid: 1; the earlier steps: 2 × HI; the kind of bond: one to the solid)", "what_changes": "the surface and its site", "here": "Si(100)-(2×1), with one H on each dimer atom; site 1; (*Si)SiI₃; bond to *Si (a back bond)"}, {"series": "A molecule breaks one of a surface atom's bonds (the etchant: I₂; the proton's relay: none; the surface: Si(100)-(2×1), with one H on each dimer atom; the site: 1; the atom's end groups at first: I; the kind of bond: one to the solid; the earlier steps' gas: HI)", "what_changes": "the number of earlier steps on that atom, and where an atom has unlike bonds the one that breaks", "here": "2, (*Si)SiI₃, bond to *Si (a back bond)"}, {"series": "A molecule breaks one of a surface atom's bonds (the etchant: X₂; the proton's relay: none; the surface: Si(100)-(2×1), with one H on each dimer atom; the site: 1; the bond: to *Si (a back bond); the atom's end groups: X₃; the atom's bonds to the solid: 1; the earlier steps: 2 × HX)", "what_changes": "the halogen X", "here": "I"}], "method": {"slab": "The slab was cut from the bulk crystal, with 7 atomic layers and an H-capped back. The lowest 2 layers and their H are held. For this record DFT relaxed all but the 32 held atoms of the slab's 84 (Si₅₆H₂₅I₃), in a periodic cell of 10.87 by 10.87 Å at 90° (1.18 nm²) that is 25 Å high. The cell's sides and the held atoms' places were set beforehand, with our DFT code, another plane-wave PAW code.", "dft": "Plane-wave PAW DFT in VASP 6.6.1, with a cutoff of 500 eV, a 2×2 mesh of k-points shifted from Γ by 0.5 and 0.5 of a step, Gaussian smearing of 0.01 eV and a dipole correction. Each gas is one molecule in a box, at the same cutoff. The PAW datasets are VASP's H_GW, I and Si, whose projectors are applied in real space on slabs. Structures were converged on r²SCAN+rVV10's own forces, to 0.03 eV/Å unless a doubt says otherwise, by our optimiser, in which a learned potential only chooses the next point. Each energy is then a single point from a fresh start, with its total moment held at a whole number. Where a closed shell on a slab had orbitals that polarise easily, or a narrow gap, a start with opposed moments was tried too, and a triplet if that won, if the gap was narrow or, in r²SCAN+rVV10, if one atom had filled and empty levels close together. A molecule with a small gap was tried at other total moments. Other methods began from r²SCAN+rVV10's moments, and on a slab kept an open shell's total. The lowest state is given, and that search can miss a lower one. The values in HSE06-D3(BJ), rev-vdW-DF2 and RPBE are such single points on r²SCAN+rVV10's structures, and not those methods' own minima or saddles. RPBE has no dispersion term, so can put a state that dispersion binds, as it does a large adsorbed molecule, far too high. The values on a finer k-mesh are single points on the same structures. Short launches in RPBE start each run, seed its spins, and print the charges of r²SCAN+rVV10's orbitals, which they then hold still. Their energies and forces, of which VASP can warn, aren't used. HSE06's exact exchange is on VASP's coarser grid (PRECFOCK = Fast), which by an estimate puts about 1% of such cases off by 0.02 to 0.05 eV, or over 10% of a small value.", "search": "Paths were searched with the potential PET-MAD (PET-MAD-S 1.6, learned from r²SCAN without spin), with D3(BJ) added. From 1 choice of reacting atoms it relaxed 80 poses with the bonds half made, tried to climb from 8 of them to saddles, and drove the bonds from 26 other starts, and found 0 paths. A path, or another reaction altogether, may exist. Beside those counts, a second search from 31 new starts, with another learned potential, offered DFT no further path. Paths that begin after some other reaction were refused. That was so for 6 of the first search's tries, so another reaction may come first. The lowest product was also sought by a second search, from new starts. A further try sought open lines along which to lead the etchant to the bond, but none looked promising in PET-MAD, so DFT followed none.", "zero_point_terms": "They are harmonic, from the vibrations of 11 atoms at and around the reacting bonds, with all the others held. DFT's are from central differences of 0.03 Å, which soften the turning of an X–H, so that a free H₂'s or HF's reads up to about 200i cm⁻¹. "}, "known_errors": ["Where 17 saddles from the same search were set against experiments, mostly for small molecules on silicon and metals, r²SCAN+rVV10's energy from the gas was off by 0.38 eV on average (70% of their mean size), and too low in 16. Against seven measured activation energies of eliminations from silanes, halodisilanes and germanes in the gas, r²SCAN+rVV10 with zero-point terms was off by 0.18 eV on average (8%), and missed our mark on the changes between like reactions (0.28 eV off, or about 100% of their mean size). On those molecules ωB97M-V (7%) and CCSD(T) (5%) met our marks. The highest step of one atom's removal didn't predict the measured activation energies of eight whole etches of Si and SiO₂, and missed our mark. Three of those, all by halogens or their atoms, had a stage for which no path to a stable product was found, and the other five were off by 0.8 eV on average (about 80%). These checks, and any counts of repeated searches, are from calculations in our DFT code, another code. The quickest 26 of 28 steps that were searched afresh in both codes had the same sort of outcome, though in one a search found only a part of the path. Their r²SCAN+rVV10 barriers and other energies differed by a mean 0.018 eV (under 2%), and by at most 0.05 eV but for two reaction energies (0.13 and 0.28 eV), whose searches probably found different products. The other 2 weren't compared.", "In a random 44 steps with a whole barrier, a harder search from another seed moved that by a mean 0.04 eV (3%), and lowered no highest saddle by over 0.05 eV, but in two it found only a barrier 0.3 or 0.5 eV (5 or 48%) higher. Of eight with a partial or stray path, it lowered one by 1.05 eV (75% of those barriers' mean). Of 11 with no barrier, it gave a saddle in one. ", "Energies are electronic ones, extrapolated to no smearing, with no zero-point, thermal or entropy terms and no spin–orbit coupling. They hold for this slab and coverage, and the slab's size wasn't varied for this case.", "A surface that earlier steps prepared may not be in its lowest form. ", "The earlier steps leave the group in a pit, where its neighbours' new atoms can press on it, and its leaving relieves that strain. "], "doubts": ["In this step both of the molecule's halves form new bonds. A step in which one atom is taken and the rest escapes as a radical wasn't searched, and may be easier.", "This is the flat monohydride, whereas a wafer that was last cleaned in HF is rougher and richer in H."], "reacting_bonds": {"mechanism_searched": "The reacting Si atom gains I, and the Si atom from which it parts gains I.", "where_the_product's_search_began": "directly", "bonds_to_form": ["Si49–I85", "Si48–I86"], "bonds_to_break": ["I85–I86", "Si49–Si48"]}, "outcome": "No path for this step was found, so the barrier is unknown. The search ended thus: “The search with the potential found no path.” The product is the lowest that a separate search with the potential found, relaxed by DFT.", "values": [{"quantity": "barrier", "definition": "No path was found.", "eV": null}, {"quantity": "reaction energy", "definition": "The energy of the products apart less that of the reactants apart. It's negative where the step releases energy.", "eV": {"r²SCAN+rVV10": -1.52, "HSE06-D3(BJ)": -1.17, "rev-vdW-DF2": -1.26, "RPBE": -2.16, "r²SCAN+rVV10 on a finer k-mesh": -1.52}, "agreement": "The slab's 3 methods with dispersion agree on the sign, and span 0.35 eV, or 23% of r²SCAN+rVV10's value. RPBE, without dispersion, has the same sign as r²SCAN+rVV10.", "zero_point_term_to_add_eV": {"r²SCAN+rVV10": 0.01}}], "states": {"about": "All of these are r²SCAN+rVV10's, unless a key names another method. An atom's number is its place in the cell, and a bonded neighbour is any atom within about 1.3 times the sum of the covalent radii, which at a saddle can be a mere contact. Stiff vibrations are the harmonic ones above 1300 cm⁻¹, of the atoms around the reacting bonds alone. A slab's gap and edges are those of the whole thin slab at its k-points, surface states and underside included, so they aren't the material's own. Those points omit Γ, so they can overstate even the slab's gap, and serve only to compare states. Where a molecule has no bound empty level, its LUMO is a state of its box. The dipole is the whole cell's, and is positive where its positive end is on top. Bader's charges are left out where their basins were doubtful, and on a slab with covalent bonds between like atoms, where their signs can mislead. Hirshfeld's are on another scale, and are usually several times smaller. ", "in_order": [{"state": "the surface before the step", "is": "a minimum", "lengths_Å": {"Si49–Si48": 2.45}, "stiff_vibrations_per_cm": [2206], "bonded_neighbours_Å": {"Si48": "Si56 2.37, Si36 2.42, Si33 2.42, Si49 2.45", "Si49": "Si48 2.45, I80 2.46, I83 2.48, I81 2.49"}, "hirshfeld_charges_e": {"Si48": 0.03, "Si49": 0.16}, "gap_eV": {"r²SCAN+rVV10": 1.79, "HSE06-D3(BJ)": 2.22}, "band_edges_from_the_vacuum_eV": {"r²SCAN+rVV10": {"highest_filled": -5.51, "lowest_empty": -3.72}, "HSE06-D3(BJ)": {"highest_filled": -5.78, "lowest_empty": -3.56}}, "dipole_e_Å": -0.11}, {"state": "the arriving gas", "is": "a molecule of I₂", "lengths_Å": {"I85–I86": 2.67}, "bonded_neighbours_Å": {"I85": "I86 2.67", "I86": "I85 2.67"}, "hirshfeld_charges_e": {"I85": 0.0, "I86": 0.0}, "homo_lumo_gap_eV": {"r²SCAN+rVV10": 2.16, "HSE06-D3(BJ)": 2.98}}, {"state": "the surface after the step", "is": "a minimum", "lengths_Å": {"Si48–I86": 2.54}, "stiff_vibrations_per_cm": [2182], "bonded_neighbours_Å": {"Si48": "Si56 2.34, Si33 2.37, Si36 2.41, I86 2.54", "I86": "Si48 2.54"}, "hirshfeld_charges_e": {"Si48": 0.07, "I86": 0.01}, "gap_eV": {"r²SCAN+rVV10": 1.84, "HSE06-D3(BJ)": 2.28}, "band_edges_from_the_vacuum_eV": {"r²SCAN+rVV10": {"highest_filled": -5.4, "lowest_empty": -3.57}, "HSE06-D3(BJ)": {"highest_filled": -5.65, "lowest_empty": -3.37}}, "dipole_e_Å": -0.05}, {"state": "the leaving gas", "is": "a molecule of SiI₄", "lengths_Å": {"Si49–I85": 2.44}, "bonded_neighbours_Å": {"Si49": "I83 2.44, I81 2.44, I85 2.44, I80 2.44", "I85": "Si49 2.44"}, "hirshfeld_charges_e": {"Si49": 0.17, "I85": -0.04}, "homo_lumo_gap_eV": {"r²SCAN+rVV10": 3.63, "HSE06-D3(BJ)": 4.26}}]}, "structures": {"about": "Positions in Å of the reacting groups and the atoms that hold them, with the vacuum along +z. The minima and saddles are r²SCAN+rVV10's. The slab is periodic in its plane, so two bonded atoms may be printed a cell apart.", "the surface before the step": "Si33 -0.02 5.42 12.57; Si36 2.75 2.81 12.42; Si48 1.31 3.96 13.98; Si49 1.69 4.78 16.26; Si56 0.42 1.99 14.94; I80 -0.60 5.04 17.14; I81 2.69 3.09 17.79; I83 2.71 6.93 16.94", "the surface after the step": "Si33 -0.07 5.43 12.45; Si36 2.76 2.83 12.40; Si48 1.18 3.96 13.83; Si56 0.39 2.05 14.94; I86 1.47 5.29 15.97"}, "run_times": ["r²SCAN+rVV10 relaxation in VASP, with the learned potential PET-MAD choosing the steps (80 atoms): 955 s on 16 vCPUs (AMD EPYC).", "r²SCAN+rVV10 single point in VASP, after a rough start in RPBE, 25 runs (80 to 86 atoms): 220 to 4,011 s each on 32 vCPUs (AMD EPYC, Intel Xeon).", "search for the lowest product with the learned potential PET-MAD and D3(BJ), 3 runs (82 to 86 atoms): 190 to 351 s each on 16 vCPUs (AMD EPYC).", "r²SCAN+rVV10 relaxation in VASP, with the learned potential PET-MAD choosing the steps, 14 runs (80 to 86 atoms): 202 to 847 s each on 32 vCPUs (AMD EPYC, Intel Xeon).", "r²SCAN+rVV10 relaxation of a molecule in VASP, with the learned potential PET-MAD choosing the steps, 4 runs (2 to 5 atoms): 52 to 175 s each on 8 vCPUs (AMD EPYC, Intel Xeon).", "r²SCAN+rVV10 single point of a molecule in VASP, after a rough start in RPBE, 6 runs (2 to 5 atoms): 125 to 793 s each on 8 vCPUs (AMD EPYC, Intel Xeon).", "relaxations with the learned potential PET-MAD and D3(BJ) (84 atoms): 199 s on 8 vCPUs (AMD EPYC).", "search for the step's paths with the learned potential PET-MAD and D3(BJ), 2 runs (86 atoms): 2,348 to 4,455 s each on 16 vCPUs (AMD EPYC).", "starts for a second search with the learned potential PET-MAD and D3(BJ), 2 runs (86 atoms): 317 to 473 s each on 8 vCPUs (AMD EPYC).", "searches for saddles and their ends with a learned potential, and not DFT, 2 runs (86 atoms): 95 to 264 s each on one shared H100.", "first guesses at the step's saddles with the learned potential PET-MAD and D3(BJ) (86 atoms): 281 s on 16 vCPUs (AMD EPYC).", "relaxations with a learned potential, and not DFT (81 atoms): 8 s on one shared H100.", "checks of the proposed structures with the learned potential PET-MAD and D3(BJ) (86 atoms): 36 s on 8 vCPUs (AMD EPYC).", "rev-vdW-DF2 single point of a molecule in VASP, after a rough start in RPBE, 2 runs (2 to 5 atoms): 282 to 988 s each on 8 vCPUs (AMD EPYC).", "RPBE single point of a molecule in VASP, after a rough start in RPBE, 2 runs (2 to 5 atoms): 59 to 427 s each on 8 vCPUs (Intel Xeon).", "HSE06-D3(BJ) single point of a molecule in VASP, after a rough start in RPBE, 2 runs (2 to 5 atoms): 33 to 81 s each on 8 vCPUs (Intel Xeon).", "rev-vdW-DF2 single point in VASP, after a rough start in RPBE, 6 runs (81 to 86 atoms): 247 to 892 s each on 16 vCPUs (AMD EPYC, Intel Xeon).", "RPBE single point in VASP, after a rough start in RPBE, 6 runs (81 to 86 atoms): 136 to 580 s each on 16 vCPUs (AMD EPYC).", "HSE06-D3(BJ) single point in VASP, after a rough start in RPBE, 6 runs (81 to 86 atoms): 804 to 2,170 s each on 32 vCPUs (AMD EPYC, Intel Xeon).", "r²SCAN+rVV10 force constants by finite differences in VASP, 6 runs (81 to 86 atoms): 2,626 to 7,321 s each on 32 vCPUs (AMD EPYC, Intel Xeon).", "r²SCAN+rVV10 force constants by finite differences in VASP, 2 runs (2 to 5 atoms): 332 to 677 s each on 8 vCPUs (AMD EPYC).", "single points on a second search's paths with the learned potential PET-MAD and D3(BJ) (86 atoms): 59 s on 4 vCPUs (AMD EPYC).", "r²SCAN+rVV10 search for saddles and their ends in VASP, with the learned potential PET-MAD choosing the steps (86 atoms): 27,749 s on 32 vCPUs (AMD EPYC).", "search for open lines to the bond with the learned potential PET-MAD and D3(BJ) (86 atoms): 250 s on 16 vCPUs (AMD EPYC)."]}